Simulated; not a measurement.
{"formula": "PdAl", "space_group": "Pm-3m", "property": "relaxed structure and ground state", "method": {"name": "r²SCAN", "program": "VASP 6.6.1", "in_general": "The crystal is relaxed with density functional theory in VASP, a plane-wave PAW code, using r²SCAN, a meta-GGA functional, with spin. DFT starts from a learned potential's guess (PET-MAD or PET-OMat) where that lies near the starting structure, and from the starting structure too where the guess goes far. A few collinear magnetic orders are tried wherever a moment survives, and the relaxation keeps the starting symmetry unless such an order lowers it. All this is at 0 K, for perfectly ordered crystals, without zero-point energy, spin–orbit coupling, a Hubbard U or long-range dispersion forces. VASP gives the energies, forces and stresses, and our own optimiser moves the atoms and the cell, with the stress corrected for the finite cutoff."}, "structure": {"cell": {"a": 3.05}, "sites": [["Pd", "1a", 0, 0, 0], ["Al", "1b", 0.5, 0.5, 0.5]], "relaxed_in": "r²SCAN", "starting_structure": "a calculated one from the Materials Project", "before_relaxation": {"space_group": "Pm-3m", "cell": {"a": 3.051}, "sites": [["Pd", "1a", 0, 0, 0], ["Al", "1b", 0.5, 0.5, 0.5]]}}, "values": {"volume_Å3_per_atom": 14.19, "density_g_per_cm3": 7.81, "formation_energy_eV_per_atom": -0.894, "cohesive_energy_eV_per_atom": 4.74, "band_gap_eV": 0.0, "magnetic_order": "none"}, "notes_on_the_results": {"notes": ["Relaxed PdAl: space group Pm-3m, 2 atoms in the primitive cell, 14.19 Å³ per atom, 7.81 g/cm³", "Neighbours: Pd has 8 Al at 2.64 Å and 6 Pd at 3.05 Å. Al has 8 Pd at 2.64 Å and 6 Al at 3.05 Å.", "Formation energy: −0.894 eV per atom, from fcc Pd (space group Fm-3m, ferromagnetic in r²SCAN, unlike the real metal; the moments lower it by about 10 meV per atom) and fcc Al (space group Fm-3m).", "Cohesive energy: 4.74 eV per atom, from free atoms. The elements' own are Pd 4.09, Al 3.60.", "Magnetism: no moments. No lower state came from starting with parallel spins.", "Band gap (r²SCAN): none, so it is a metal. The density of states at the Fermi level, averaged over about 0.1 eV, is 0.29 per eV per atom."]}, "run_times": {"this_calculation": ["VASP, r²SCAN single point, 3 runs (2 atoms, light settings): from 16 s (1,372 k-points) to 27 s (1,372 k-points, spin-polarised) on 4 vCPUs (AMD EPYC), summing to 60 s.", "The learned potential PET-OMat, finite-difference Hessian to precondition DFT's relaxation, 2 runs (2 atoms): 8 to 9 s each on 4 vCPUs (AMD EPYC).", "VASP, r²SCAN relaxation, 2 runs (2 atoms, 2 steps): 38 s (13×13×13 k-mesh) and 55 s (4,000 k-points) on 4 vCPUs (AMD EPYC).", "VASP, r²SCAN single point with band energies (2 atoms, 1,458 k-points, bands at 140 k-points): 26 s on 4 vCPUs (AMD EPYC).", "Together these used 13 vCPU-minutes."]}}